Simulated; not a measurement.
{"material": "amorphous P₀.₆Hf₀.₄O₂.₃ on 4H-SiC", "family": "amorphous insulators on GaN and silicon carbide", "design": {"channel": "4H-SiC", "host": "P", "guest": "Hf", "share": 0.4, "nitrogen": 0}, "what": "one cell of amorphous P₀.₆Hf₀.₄O₂.₃", "formula": "Hf12O69P18", "method": "Quenched from the melt with the learned potential PET-MAD, which also gave the vibrations, and relaxed with its cell in r²SCAN (our DFT code). The gap with vibrations is from one snapshot, so its difference from the gap at rest is noisy. A gap is at Γ. It passes over one filled level for every 20 anions, and up to as many empty ones that are spread over fewer than ten atoms. The optical permittivity is from r²SCAN in VASP.", "check_against_measurements": {"summary": "Barriers for holes were compared with 18 photoemission values from three groups, mostly of simple oxides on GaN. A change of insulator within one group's values was 0.63 eV off, against 1.03 eV for predicting no change, but among the metal oxides alone it was hardly better than predicting no change. Barriers for electrons failed the same check (1.6 eV off, no better than no change), and oxynitrides, the interface's own dipole and the other properties are unchecked.", "properties": {"barrier for holes": {"bar": "missed, with an error in a change of 0.63 eV, where 0.5 was allowed and predicting no change gives 1.03", "least_change_taken_as_resolved": "0.65 eV"}}, "failed": {"barrier for electrons": "an error in a change of 1.63 eV, against a bar of 0.50 and 1.60 for predicting no change"}}, "known_limit": "Against 12 measured cases on GaN and SiC, ten of this method's conduction edges were within about 0.8 eV, as often high as low. MgO's was about 3 eV too low, and that of an oxide of Al and Ti 1.5 eV too high. So a change in the barrier for electrons between insulators was no better than predicting none.", "caveats": ["By our own rule, a cell is partly crystallised if its cations' strongest Bragg peak is over half a perfect crystal's. Glassy ones have 0.15 to 0.4 of it, and some lie between.", "The hybrid's gaps of these glasses can miss those of real films by about 2 eV either way. Silica's is 9.9 eV against a measured 8.9 (Afanas'ev and Stesmans, 2000), and MgO's barriers on GaN are 2.3 eV for holes and 0.1 for electrons, against a measured 1.2 and 2.8 (Supardan and colleagues, 2019)."], "quench_ps": 14.1, "partly_crystallised": false, "density_g_cm3": 4.274, "optical_permittivity_zz": 2.639, "gap_ev": {"r2scan": 4.729, "hse06": 5.862, "dielectric_dependent_pbe0": 7.999, "dielectric_dependent_pbe0_with_vibrations": 8.314}, "cations": {"Hf": {"anions_around": 5.917, "median_bond_angstrom": 2.09}, "P": {"anions_around": 4.0, "median_bond_angstrom": 1.529}}, "largest_force_left_ev_angstrom": 0.032, "structure_from_learned_potential": {"lattice_angstrom": [[11.389, 0.0, 0.0], [0.0, 11.389, 0.0], [0.0, 0.0, 11.389]], "sites_fractional": [["O", 0.1977, 0.9006, 0.7991], ["Hf", 0.7508, 0.2178, 0.477], ["P", 0.1902, 0.0312, 0.7991], ["O", 0.6598, 0.9646, 0.7771], ["O", 0.9711, 0.0987, 0.6248], ["O", 0.605, 0.2186, 0.8469], ["O", 0.4983, 0.4415, 0.3445], ["Hf", 0.5092, 0.2778, 0.6905], ["O", 0.8112, 0.3773, 0.9059], ["O", 0.4996, 0.4327, 0.7788], ["P", 0.9621, 0.1375, 0.7496], ["O", 0.2457, 0.8548, 0.2197], ["O", 0.2392, 0.3749, 0.1896], ["O", 0.8232, 0.2892, 0.3257], ["O", 0.8782, 0.3235, 0.5545], ["P", 0.3327, 0.7652, 0.1323], ["O", 0.9366, 0.4717, 0.3665], ["O", 0.5865, 0.2503, 0.4077], ["P", 0.7903, 0.9578, 0.8031], ["O", 0.7312, 0.0582, 0.5636], ["O", 0.2452, 0.0787, 0.2636], ["P", 0.7178, 0.7248, 0.5207], ["O", 0.2263, 0.4886, 0.0011], ["O", 0.2155, 0.7002, 0.0556], ["P", 0.7181, 0.7012, 0.1102], ["O", 0.4846, 0.1125, 0.6466], ["O", 0.3454, 0.562, 0.7032], ["O", 0.361, 0.2537, 0.806], ["P", 0.2914, 0.9606, 0.2969], ["O", 0.6377, 0.9847, 0.2348], ["Hf", 0.8099, 0.3688, 0.7314], ["O", 0.6502, 0.0766, 0.0131], ["O", 0.6401, 0.7946, 0.0482], ["O", 0.967, 0.2666, 0.7694], ["O", 0.6042, 0.53, 0.9394], ["O", 0.9836, 0.7085, 0.7365], ["O", 0.2666, 0.0824, 0.9052], ["P", 0.9262, 0.6369, 0.6473], ["O", 0.8005, 0.786, 0.178], ["O", 0.9831, 0.9268, 0.3566], ["O", 0.981, 0.6228, 0.5252], ["P", 0.5958, 0.1912, 0.9756], ["Hf", 0.0114, 0.4386, 0.5225], ["O", 0.4331, 0.6494, 0.4724], ["O", 0.5467, 0.9805, 0.4359], ["P", 0.9433, 0.0395, 0.2969], ["Hf", 0.4408, 0.7021, 0.6319], ["O", 0.5497, 0.6516, 0.7621], ["P", 0.2632, 0.6169, 0.9549], ["O", 0.0397, 0.1292, 0.2886], ["O", 0.141, 0.5087, 0.6496], ["P", 0.4713, 0.325, 0.4101], ["O", 0.4493, 0.3529, 0.5415], ["O", 0.8418, 0.4343, 0.1691], ["P", 0.2186, 0.5989, 0.7039], ["O", 0.374, 0.6672, 0.217], ["O", 0.4265, 0.4135, 0.0696], ["O", 0.5532, 0.7978, 0.313], ["O", 0.6124, 0.7848, 0.5823], ["O", 0.1825, 0.624, 0.8406], ["P", 0.9075, 0.3796, 0.2715], ["Hf", 0.2253, 0.8985, 0.6006], ["O", 0.1282, 0.3296, 0.4507], ["P", 0.3414, 0.1994, 0.9217], ["O", 0.3875, 0.6387, 0.9344], ["Hf", 0.731, 0.4477, 0.0335], ["O", 0.4253, 0.9672, 0.2584], ["P", 0.5848, 0.531, 0.8083], ["Hf", 0.5766, 0.977, 0.6128], ["O", 0.3643, 0.2638, 0.359], ["Hf", 0.5193, 0.6182, 0.3262], ["Hf", 0.9014, 0.952, 0.5268], ["P", 0.5479, 0.9291, 0.3145], ["O", 0.4509, 0.1638, 0.9934], ["O", 0.0636, 0.0795, 0.8301], ["O", 0.2767, 0.9292, 0.4261], ["O", 0.7898, 0.6221, 0.0295], ["Hf", 0.7435, 0.9386, 0.0945], ["O", 0.2612, 0.2736, 0.0028], ["O", 0.6428, 0.615, 0.1852], ["P", 0.3005, 0.3948, 0.0752], ["O", 0.856, 0.9019, 0.7033], ["O", 0.7912, 0.6722, 0.6256], ["O", 0.6749, 0.6307, 0.4382], ["O", 0.2304, 0.7203, 0.6396], ["Hf", 0.1724, 0.2532, 0.306], ["O", 0.793, 0.8212, 0.4676], ["O", 0.8551, 0.0815, 0.3965], ["O", 0.6984, 0.5021, 0.7416], ["O", 0.0249, 0.3335, 0.2271], ["O", 0.9167, 0.5021, 0.6827], ["O", 0.8168, 0.9172, 0.9266], ["O", 0.6306, 0.2911, 0.0552], ["O", 0.4114, 0.8748, 0.6364], ["O", 0.2268, 0.0715, 0.6778], ["O", 0.679, 0.2858, 0.6366], ["O", 0.0621, 0.8953, 0.5679], ["O", 0.8442, 0.0934, 0.8072], ["O", 0.88, 0.0229, 0.1796]]}, "structure_after_r2scan": {"lattice_angstrom": [[11.227, -0.429, -0.262], [-0.429, 11.756, -0.057], [-0.262, -0.057, 11.217]], "sites_fractional": [["O", 0.1878, 0.9044, 0.7971], ["Hf", 0.7512, 0.2231, 0.4703], ["P", 0.1959, 0.0311, 0.7935], ["O", 0.6644, 0.9716, 0.7726], ["O", 0.9793, 0.1138, 0.6259], ["O", 0.6185, 0.2288, 0.8479], ["O", 0.5037, 0.4349, 0.3533], ["Hf", 0.5145, 0.2706, 0.683], ["O", 0.8306, 0.3973, 0.9086], ["O", 0.4882, 0.4416, 0.7232], ["P", 0.9739, 0.1485, 0.7538], ["O", 0.2417, 0.7915, 0.2051], ["O", 0.226, 0.3897, 0.1636], ["O", 0.8069, 0.3081, 0.3216], ["O", 0.8888, 0.3315, 0.5556], ["P", 0.2807, 0.6803, 0.1605], ["O", 0.9369, 0.486, 0.371], ["O", 0.5774, 0.2414, 0.3927], ["P", 0.797, 0.9652, 0.8027], ["O", 0.7328, 0.0633, 0.5497], ["O", 0.1981, 0.9968, 0.2124], ["P", 0.7278, 0.7346, 0.5279], ["O", 0.2658, 0.4721, 0.9641], ["O", 0.1629, 0.6126, 0.0927], ["P", 0.7035, 0.7097, 0.1085], ["O", 0.4886, 0.1088, 0.6397], ["O", 0.3495, 0.6133, 0.7579], ["O", 0.3767, 0.2525, 0.8089], ["P", 0.2725, 0.9213, 0.2777], ["O", 0.6254, 0.9663, 0.2283], ["Hf", 0.822, 0.3724, 0.7329], ["O", 0.6661, 0.0853, 0.0116], ["O", 0.6271, 0.7967, 0.0423], ["O", 0.9778, 0.2735, 0.7787], ["O", 0.5866, 0.4971, 0.9196], ["O", 0.9935, 0.7159, 0.7532], ["O", 0.2845, 0.0768, 0.9036], ["P", 0.9355, 0.6459, 0.6566], ["O", 0.7959, 0.7955, 0.1758], ["O", 0.9821, 0.951, 0.3557], ["O", 0.993, 0.635, 0.5365], ["P", 0.6152, 0.1962, 0.9781], ["Hf", 0.0167, 0.4572, 0.528], ["O", 0.4378, 0.6359, 0.4874], ["O", 0.533, 0.9658, 0.4272], ["P", 0.9524, 0.0613, 0.2964], ["Hf", 0.4589, 0.7088, 0.6398], ["O", 0.5747, 0.6459, 0.7597], ["P", 0.2334, 0.5957, 0.9739], ["O", 0.0637, 0.1448, 0.2918], ["O", 0.1569, 0.5125, 0.6664], ["P", 0.4672, 0.313, 0.3978], ["O", 0.4362, 0.3194, 0.5291], ["O", 0.8351, 0.4597, 0.1723], ["P", 0.2196, 0.6178, 0.7195], ["O", 0.3487, 0.6097, 0.2422], ["O", 0.4435, 0.4085, 0.0922], ["O", 0.5219, 0.7839, 0.3078], ["O", 0.6249, 0.7918, 0.5861], ["O", 0.1686, 0.6321, 0.8613], ["P", 0.8966, 0.3978, 0.2725], ["Hf", 0.2243, 0.8942, 0.5964], ["O", 0.1382, 0.3706, 0.4485], ["P", 0.3584, 0.194, 0.9229], ["O", 0.3391, 0.683, 0.0276], ["Hf", 0.733, 0.4578, 0.0223], ["O", 0.4062, 0.945, 0.2414], ["P", 0.5857, 0.5196, 0.7861], ["Hf", 0.5769, 0.9822, 0.6058], ["O", 0.3518, 0.2652, 0.3283], ["Hf", 0.5252, 0.6066, 0.3402], ["Hf", 0.9053, 0.9708, 0.5236], ["P", 0.5303, 0.912, 0.3051], ["O", 0.4694, 0.1669, 0.9993], ["O", 0.0819, 0.0941, 0.8279], ["O", 0.2659, 0.8952, 0.4093], ["O", 0.7664, 0.6329, 0.025], ["Hf", 0.7409, 0.9419, 0.0923], ["O", 0.2784, 0.2638, 0.0036], ["O", 0.6279, 0.6272, 0.188], ["P", 0.3163, 0.3841, 0.0709], ["O", 0.8602, 0.9137, 0.7025], ["O", 0.8003, 0.6784, 0.6309], ["O", 0.6793, 0.6394, 0.443], ["O", 0.2151, 0.7236, 0.6429], ["Hf", 0.1636, 0.2916, 0.305], ["O", 0.8039, 0.8265, 0.4687], ["O", 0.8724, 0.109, 0.3942], ["O", 0.7032, 0.4897, 0.7345], ["O", 0.0088, 0.3482, 0.2283], ["O", 0.9235, 0.5134, 0.6881], ["O", 0.8189, 0.9226, 0.9282], ["O", 0.6545, 0.2939, 0.0615], ["O", 0.4173, 0.8705, 0.6362], ["O", 0.239, 0.0655, 0.6723], ["O", 0.685, 0.2835, 0.6296], ["O", 0.0602, 0.9061, 0.5672], ["O", 0.8573, 0.0974, 0.8123], ["O", 0.8817, 0.0423, 0.1773]]}, "run_times": ["r²SCAN and HSE06 on the channel's crystal in our DFT code (8 atoms): 8 s on 16 vCPUs (Intel Xeon).", "melt, quench and vibrations of the glass with PET-MAD, 6 runs (99 atoms): 1,644 to 2,021 s each on 4 vCPUs (AMD EPYC).", "r²SCAN relaxation of the glass in our DFT code, 6 runs (99 atoms): 142 to 767 s each on 16 vCPUs (AMD EPYC, Intel Xeon).", "levels of the glass in our DFT code, once with HSE06 and twice with dielectric-dependent PBE0, 6 runs (99 atoms): 315 to 812 s each on 16 vCPUs (AMD EPYC, Intel Xeon).", "melt and quench of the insulator on the channel with PET-MAD, 10 runs (279 atoms): 966 to 2,751 s each on 16 vCPUs (AMD EPYC, Intel Xeon).", "r²SCAN relaxation of the stack in our DFT code, 10 runs (375 atoms): 264 to 653 s each on 16 vCPUs (AMD EPYC, Intel Xeon)."]}